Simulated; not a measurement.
{"formula": "CrRuIr2", "space_group": "Pmm2", "property": "magnetic ground state among collinear orders", "method": {"name": "r²SCAN", "program": "dft", "known_error": "On metals of V to Ni other than oxides and halides in our tests, it told rightly whether a magnet has a net moment or is an antiferromagnet in 82 of 96, made strong magnets' net moments 14% too large on average, and gave moments to 13 of 22 that have no magnetic order. Its competing phases and elements may have used any of our builds. Put on one zero, their energies agreed within 0.13 meV per atom in nine of ten, but about one magnetic run in fifty ended in another state."}, "notes": ["The moments are spins alone, and a site's is that within a sphere whose radius is about 0.4 of its atom's shortest bond.", "The values with spin–orbit coupling rest on a further run, with no atom moved and the spins started along c. All the others leave it out.", "r²SCAN puts the magnetic metals Cr, Fe and Co too low in energy beside many of their compounds, so one that has been made can seem unstable, most of all where that element is among its competing phases.", "Plain r²SCAN's moments in the antiferromagnetic metals that we tested were about right where the measured ones are large, but 1 to 2 μB too high where those are about 2 μB or less. Plain r²SCAN also gives moments, small or large, to many metals that have no magnetic order."], "caution": "Some of these results are doubtful; see the notes after them.", "structure": {"cell": {"a": 2.705, "b": 4.314, "c": 4.664}, "sites": [["Cr", "1a", 0, 0, 0], ["Ru", "1b", 0, 0.5, 0.3311], ["Ir", "1c", 0.5, 0, 0.4928], ["Ir", "1d", 0.5, 0.5, 0.8339]], "relaxed_in": "r²SCAN", "starting_structure": "a calculated one from the Alexandria database"}, "values": {"magnetic_order": "antiferromagnetic", "kind_of_order_is_decided_in_this_method": true, "net_moment_μB_per_formula_unit": 0.0, "site_moments_μB": {"Cr": [2.23, -2.23], "Ru": [0.53, -0.53]}, "with_spin_orbit": {"sizes_of_spin_moments_μB": {"Cr": 2.23, "Ru": 0.55}}, "without_it_on_the_same_k_points": {"sizes_of_spin_moments_μB": {"Cr": 2.23, "Ru": 0.56}}, "list_of_orders": [{"order": "the ground state's order (spins opposed in all of the Cr–Cr pairs at 2.71 Å, none at 4.27 Å and all at 4.66 Å)", "energy_meV_per_magnetic_atom": -220}, {"order": "spins opposed in all of the Cr–Cr pairs at 2.71 Å, all at 4.27 Å and all at 4.66 Å", "energy_meV_per_magnetic_atom": -192}, {"order": "spins opposed in all of the Cr–Cr pairs at 2.71 Å, half at 4.27 Å and all at 4.66 Å", "energy_meV_per_magnetic_atom": -173}, {"order": "spins opposed in all of the Cr–Cr pairs at 2.71 Å, none at 4.27 Å and none at 4.66 Å", "energy_meV_per_magnetic_atom": -164}, {"order": "parallel spins (1.6 μB on Cr)", "energy_meV_per_magnetic_atom": 0}]}, "ground_state": {"method": "r²SCAN", "program": "dft", "energy_above_hull_meV_per_atom": 2}, "notes_on_the_results": {"notes": ["By their coarse meshes of k-points, the list's energies can be several meV off.", "Spins are opposed in all of the Cr–Cr pairs at 2.70 Å. The spins form alternating (101) layers, 2.3 Å apart.", "This is the lowest state found from 16 collinear starts. The list's distances and energies, per Cr, are from rougher runs with fewer k-points, on the structure relaxed from parallel spins. With the two compared states relaxed and with the full k-points, this state lies 236 meV per Cr below parallel spins. The list leaves out further states, from −98 up."]}}